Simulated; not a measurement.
{"material": "CoPtO2", "structure_type": "space group R-3m", "space_group": "R-3m (166)", "method": "Plane-wave PAW DFT, on a perfect, fully ordered crystal. r²SCAN, PBEsol and RPBE each relaxed it at 0 K within its space group, and searched its primitive cell for a lower electronic or magnetic state. Each keeps its own lattice. The main method is r²SCAN, whose lattice and moments any further method takes, with no such search. Spin–orbit coupling is left out unless it's named. Each film or square line is a flawless single crystal at 295 K, with the bulk's bands, and with walls that are assumed to scatter every electron diffusely. Grain boundaries, liners, surface states and confinement are left out, so the narrowest widths only show that model's limit. It's solved in the relaxation-time approximation, in which each state takes the transport time of the nearest patch of the Fermi surface in the bulk's full Boltzmann solution for scattering by phonons. A mean is over 192 evenly spread orientations, as for long grains in series.", "lab_check": "This model passed its lab check on elemental metals' films. With diffuse faces the main method differed from 16 measured rises in resistivity of thin single-crystal films, of 6 elemental metals and nearly all from one laboratory, by 39% on average (12 too low), where our limit for passing is 50%, and gave about half of the one magnet's. It differed from 12 less certain values by a factor of 1.5 on average. An earlier study of this model missed a stricter limit on more films. Lines are unchecked. No compound has a firm check.", "conventional_cell_by_method": {"r²SCAN": {"a_A": 2.8224, "c_A": 17.7883}, "PBEsol": {"a_A": 2.8094, "c_A": 17.7011}, "RPBE": {"a_A": 2.8807, "c_A": 18.0093}}, "primitive_cell_in_r²SCAN": {"vectors_A": [[1.4112, 0.8147, 5.9294], [-1.4112, 0.8147, 5.9294], [0.0, -1.6295, 5.9294]], "fractional_sites": [["Co", 0.0, 0.0, 0.0], ["Pt", 0.5, 0.5, 0.5], ["O", 0.3877, 0.3877, 0.3877], ["O", 0.6123, 0.6123, 0.6123]]}, "doubts": ["Some of these results are doubtful; see the notes after them."], "largest_difference_from_a_fuller_solution_on_the_Cartesian_axes_at_5_to_20_nm_percent": {"r²SCAN": 8.1, "PBEsol": 26.0, "RPBE": 23.0, "r²SCAN with spin–orbit coupling": 9.0}, "widths_nm": [2, 3, 4, 5, 7, 10, 15, 20, 30, 50], "mean_resistivity_uohm_cm": {"r²SCAN": {"bulk": 1810.0, "film": [39200.0, 27300.0, 21300.0, 17600.0, 13300.0, 10000.0, 7430.0, 6080.0, 4700.0, 3540.0], "line": [104000.0, 69800.0, 52700.0, 42400.0, 30700.0, 21900.0, 15000.0, 11600.0, 8220.0, 5510.0]}, "PBEsol": {"bulk": 815.0, "film": [8580.0, 6400.0, 5240.0, 4510.0, 3630.0, 2910.0, 2310.0, 1980.0, 1620.0, 1310.0], "line": [21300.0, 14800.0, 11500.0, 9520.0, 7200.0, 5410.0, 3980.0, 3230.0, 2460.0, 1810.0]}, "RPBE": {"bulk": 383.0, "film": [2860.0, 2170.0, 1790.0, 1560.0, 1270.0, 1040.0, 849.0, 744.0, 631.0, 533.0], "line": [6650.0, 4650.0, 3640.0, 3020.0, 2310.0, 1770.0, 1330.0, 1100.0, 871.0, 677.0]}, "r²SCAN with spin–orbit coupling": {"bulk": 1810.0, "film": [42000.0, 29300.0, 22800.0, 18900.0, 14300.0, 10700.0, 7900.0, 6440.0, 4950.0, 3700.0], "line": [112000.0, 75400.0, 56900.0, 45800.0, 33100.0, 23600.0, 16200.0, 12500.0, 8810.0, 5860.0]}}, "least_and_most_of_the_orientations_tried_in_r²SCAN_uohm_cm": {"film": {"5 nm": [2.81, 78200.0], "10 nm": [2.56, 41900.0], "20 nm": [2.45, 23300.0]}, "line": {"5 nm": [9.52, 147000.0], "10 nm": [6.33, 75300.0], "20 nm": [4.6, 39600.0]}}, "by_top_face_in_r²SCAN_uohm_cm": {"(0001), with the current along [11-20]": {"film": {"5 nm": 2.81, "10 nm": 2.56, "20 nm": 2.45}, "line": {"5 nm": 9.52, "10 nm": 6.33, "20 nm": 4.6}}, "(0001), with the current at right angles to [11-20]": {"film": {"5 nm": 2.81, "10 nm": 2.56, "20 nm": 2.45}, "line": {"5 nm": 28.1, "10 nm": 15.1, "20 nm": 8.54}}, "(10-10), with the current along [-12-10]": {"film": {"5 nm": 8.88, "10 nm": 6.07, "20 nm": 4.48}, "line": {"5 nm": 9.52, "10 nm": 6.34, "20 nm": 4.6}}, "(10-10), with the current at right angles to [-12-10]": {"film": {"5 nm": 34600.0, "10 nm": 22600.0, "20 nm": 15600.0}, "line": {"5 nm": 147000.0, "10 nm": 75200.0, "20 nm": 39600.0}}, "(11-20), with the current along [1-100]": {"film": {"5 nm": 27.7, "10 nm": 14.9, "20 nm": 8.46}, "line": {"5 nm": 28.1, "10 nm": 15.1, "20 nm": 8.54}}, "(11-20), with the current at right angles to [1-100]": {"film": {"5 nm": 78200.0, "10 nm": 41900.0, "20 nm": 23300.0}, "line": {"5 nm": 147000.0, "10 nm": 75300.0, "20 nm": 39600.0}}, "(10-11), with the current along [-12-10]": {"film": {"5 nm": 8.83, "10 nm": 6.04, "20 nm": 4.47}, "line": {"5 nm": 9.57, "10 nm": 6.38, "20 nm": 4.63}}, "(10-11), with the current at right angles to [-12-10]": {"film": {"5 nm": 33800.0, "10 nm": 22100.0, "20 nm": 15300.0}, "line": {"5 nm": 143000.0, "10 nm": 73500.0, "20 nm": 38700.0}}}, "mean_resistivity_of_a_10_nm_line": {"range_across_methods_as_percent_of_their_mean": 170.0, "over_copper's_in_the_same_functional": {"r²SCAN": 2690.0, "PBEsol": 674.0, "RPBE": 203.0, "r²SCAN with spin–orbit coupling": 2910.0}}, "mean_resistivity_of_a_5_nm_line": {"range_across_methods_as_percent_of_their_mean": 170.0, "over_copper's_in_the_same_functional": {"r²SCAN": 2920.0, "PBEsol": 663.0, "RPBE": 196.0, "r²SCAN with spin–orbit coupling": 3160.0}}, "notes_on_the_results": {"doubts": ["In PBEsol a scattering mesh of half the divisions moves a resistivity by over 10%."]}, "run_times": ["r²SCAN relaxation of the crystal, with a search for lower electronic states, in the DFT code (4 atoms): 644 s on 16 vCPUs (Intel Xeon).", "PBEsol relaxation of the crystal, with a search for lower electronic states, in the DFT code (4 atoms): 277 s on 32 vCPUs (Intel Xeon).", "RPBE relaxation of the crystal, with a search for lower electronic states, in the DFT code (4 atoms): 179 s on 32 vCPUs (Intel Xeon).", "r²SCAN phonons and phonon-limited resistivity, in the DFT code (4 atoms): 4,337 s on 32 vCPUs (AMD EPYC 9755).", "PBEsol phonons and phonon-limited resistivity, in the DFT code (4 atoms): 1,635 s on 32 vCPUs (AMD EPYC 9755).", "RPBE phonons and phonon-limited resistivity, in the DFT code (4 atoms): 1,474 s on 32 vCPUs (AMD EPYC 9755).", "phonons and phonon-limited resistivity in the DFT code, with no result as it passed its time limit: 43,204 s on 32 vCPUs (Intel Xeon).", "r²SCAN with spin–orbit coupling phonons and phonon-limited resistivity, in the DFT code (4 atoms): 1,167 s on one H100."]}